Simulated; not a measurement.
{"formula": "MgRh5", "space_group": "Cmmm", "property": "electric field gradients and quadrupole couplings", "method": {"name": "r²SCAN", "program": "dft", "known_error": "In our tests on 74 crystals, 83 quadrupole couplings of various elements lay typically 10% from the measured ones, and within 25% four times in five, though small ones can be far off."}, "notes": ["The gradients are for atoms at rest. Vzz is the tensor's principal value of largest size. A coupling is the size of eQVzz/h, for the isotope's tabulated quadrupole moment Q (Stone, IAEA, INDC(NDS)-0833, 2021). A site's number counts its element's sites in the structure's order."], "caution": "Some of these results are doubtful; see the notes after them.", "structure": {"cell": {"a": 3.816, "b": 11.657, "c": 3.797}, "sites": [["Mg", "2a", 0, 0, 0], ["Rh", "2c", 0.5, 0, 0.5], ["Rh", "4i", 0, 0.3287, 0], ["Rh", "4j", 0, 0.1691, 0.5]], "relaxed_in": "r²SCAN", "starting_structure": "a calculated one from the Alexandria database"}, "values": {"sites": {"Mg": {"Vzz_1e21_V_per_m2": -0.06, "asymmetry": 0.08, "Vzz_axis": "along b", "isotope": "25Mg", "quadrupole_coupling_size_MHz": 0.311, "highest_NQR_line_MHz": 0.093}, "Rh1": {"Vzz_1e21_V_per_m2": -2.23, "asymmetry": 0.09}, "Rh2": {"Vzz_1e21_V_per_m2": -1.15, "asymmetry": 0.22}, "Rh3": {"Vzz_1e21_V_per_m2": 1.18, "asymmetry": 0.33}}}, "ground_state": {"method": "r²SCAN", "program": "dft", "energy_above_hull_meV_per_atom": 64, "magnetic_order": "none"}, "notes_on_the_results": {"notes": ["At Rh1, Rh2 and Rh3, a coarser mesh of k-points may change the gradient by up to a quarter, or by 0.04 × 10²¹ V/m² where it is small."]}, "run_times": {"this_property": ["r²SCAN single point with electric field gradients (6 atoms, 4,500 k-points): 35 s on 16 vCPUs (Intel Xeon).", "r²SCAN single point with electric field gradients (6 atoms, 2,160 k-points): 47 s on 4 vCPUs (Intel Xeon).", "Together these used 12 vCPU-minutes."]}}